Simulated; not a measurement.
{"kind": "a ferroelectric domain wall in a random alloy", "material": "Ga₀.₅₀₀Sc₀.₅₀₀N", "phase": "wurtzite (P6₃mc), whose non-polar parent has flat hexagonal layers. That phase is assumed, and needn't be the stable one, nor switch in practice", "condition": "on its own relaxed lattice", "wall": "180° wall on (10-10), the zigzag inversion boundary IDB*", "method": "Plane-wave PAW DFT at 0 K, with no applied field and no zero-point energy, in the DFT code, whose builds are named with the runs below. The main method is r²SCAN+rVV10, on whose forces the structures were relaxed. The periodic cell has 216 sites and two walls, and is 26 Å long. It holds one random arrangement (number 3), with the guests spread evenly over the planes, and its lattice is the single domain's, relaxed in the host's shape. The wall's energy is the mean of four walls, from two cells in which the domains have changed places, so that the alloy's local preference for either domain cancels. One wall was then put at four places, 2.9 Å apart, which climbing elastic bands join, with the wall held flat, so that all the rows of atoms in one plane reverse together. A wall that moves row by row meets lower barriers. The learned potential PET-MAD proposed starts and steps. It relaxed 6 shaken copies of each single domain, 11 of each place of the wall and several starting paths for each band, and DFT tried the lowest. A copy of a single domain in which a row had reversed wasn't counted, though in a rich alloy one can be lower. The values in r²SCAN, PBEsol, LDA and HSE06 are single points on the main method's structures, stretched as each one's lattice of the pure host is, which tend to agree better than separate relaxations would. In a rich alloy the pure host's stretch leaves the other methods under stress. The DFT code's energies are on a shifted 2×2×1 k-mesh, at a cutoff of 540 eV (510 in HSE06). Its search for lower electronic states was on for each of those points, which were closed shells, without spin.", "numerical_checks": "One arrangement in a small cell is only a sample. Along one series of AlScN the wall's energy strayed from a smooth trend by up to about 20%. Barriers hold only for the cell that is named, since in AlN eight lone defects' effects on one changed by 100% of their mean size, on average, in a cell of twice the area.", "series": ["The 180° wall on (10-10), the zigzag inversion boundary IDB*, in GaN alloyed with Sc, in arrangement 3, changing the share of its Ga that is replaced", "The 180° wall on (10-10), the zigzag inversion boundary IDB*, in GaN with about 50% of its Ga replaced, in arrangement 3, changing the guests"], "lab_check": "No measured barrier or binding energy was found, nor any directly measured wall energy, so those are unchecked. The main method met five of six marks on walls' structure and gap, which were set beforehand. At GaN's (10-10) wall one domain's Ga layers lie 7.5 pm along c from the other's N layers, against a measured 8 ± 1 (7% less), and the wall expands by 4.7 pm, against 0 ± 4, which is the miss (1.7% of the planes' spacing; Labat et al., doi:10.1021/acsnano.5b03857). That plane is lower than (11-20), as is seen. The gap there is unchanged within 0.4%, where luminescence suggests a fall of 0.55% (arXiv:1607.04036). That met its mark only barely, so small changes of a gap shouldn't be trusted. In GaN with 31% Sc, the steps between facing columns are 2% larger for the metals, and 15% smaller for N, than those imaged in a film that its authors modelled at that share (arXiv:2312.08645).", "wall_energy_mJ_per_m2": {"r²SCAN+rVV10": 219, "r²SCAN": 210, "PBEsol": 199, "LDA": 215, "HSE06": 204}, "mean_barrier_of_the_three_steps_in_both_directions_mJ_per_m2": {"r²SCAN+rVV10": 183, "r²SCAN": 183, "PBEsol": 168, "LDA": 180, "HSE06": 183}, "agreement": "The methods agree on the sign of the wall's energy, and span 9% of the largest value. The methods agree on the sign of the mean barrier to one step of the wall, and span 8% of the largest value.", "frame": "The wall lies in the xy plane, with the domain A above it and B below, and a step moves it upwards, so that B grows. From the non-polar parent, A's cations are shifted against its anions towards +x, and B's towards −x, and at a 90° wall both towards +z as well. A row is a line of atoms along x.", "steps": [{"band": 1, "cations_in_the_rows_that_reverse": {"Sc": 6, "Ga": 6}, "barrier_upwards_and_downwards_eV": {"r²SCAN+rVV10": [0.845, 0.86], "r²SCAN": [0.846, 0.86], "PBEsol": [0.791, 0.793], "LDA": [0.834, 0.824], "HSE06": [0.848, 0.865]}}, {"band": 2, "cations_in_the_rows_that_reverse": {"Sc": 6, "Ga": 6}, "barrier_upwards_and_downwards_eV": {"r²SCAN+rVV10": [1.292, 1.882], "r²SCAN": [1.306, 1.881], "PBEsol": [1.174, 1.71], "LDA": [1.21, 1.796], "HSE06": [1.31, 1.861]}}, {"band": 3, "cations_in_the_rows_that_reverse": {"Ga": 6, "Sc": 6}, "barrier_upwards_and_downwards_eV": {"r²SCAN+rVV10": [0.914, 1.272], "r²SCAN": [0.925, 1.264], "PBEsol": [0.89, 1.171], "LDA": [0.933, 1.258], "HSE06": [0.923, 1.263]}}], "in_r²SCAN+rVV10": {"lattice_Å": {"a": 3.39, "c": 5.068}, "shift_between_the_domains_as_a_share_of_the_pure_host's": 0.771, "wall's_area_in_the_cell_Å2": 103.1, "pure_host's_wall_energy_mJ_per_m2": 343, "bonds_and_charges": {"about": "An ion's neighbours are the counter-ions within 1.27 times the mean of its three shortest bonds.", "in_a_single_domain": {"Sc": {"ions_by_number_of_neighbours": {"4": 52, "5": 2}, "shortest_mean_longest_bond_Å": [2.024, 2.093, 2.61], "least_and_most_Bader_charge": [1.87, 1.91]}, "N": {"least_and_most_Bader_charge": [-1.84, -1.65]}, "Ga": {"ions_by_number_of_neighbours": {"4": 54}, "shortest_mean_longest_bond_Å": [1.91, 1.97, 2.058], "least_and_most_Bader_charge": [1.6, 1.66]}}, "within_2.9_Å_of_the_walls": {"Sc": {"ions_by_number_of_neighbours": {"4": 23, "5": 1}, "shortest_mean_longest_bond_Å": [2.019, 2.091, 2.613], "least_and_most_Bader_charge": [1.87, 1.91]}, "N": {"least_and_most_Bader_charge": [-1.83, -1.66]}, "Ga": {"ions_by_number_of_neighbours": {"4": 24}, "shortest_mean_longest_bond_Å": [1.89, 1.97, 2.097], "least_and_most_Bader_charge": [1.6, 1.66]}}}}, "gap_on_the_k-mesh,_which_misses_Γ,_in_a_single_domain_and_with_the_walls_eV": {"r²SCAN+rVV10": [3.5, 3.37], "HSE06": [4.29, 4.16]}, "structure_in_r²SCAN+rVV10": {"about": "The atoms within 2.9 Å of the plane where the domains were joined, in Å.", "cell": [[10.135, 0.0, 0.0], [0.0, 10.169, 0.0], [-0.023, 1.562, 26.494]], "atoms": ["Sc -0.172 6.730 -2.037", "N 2.680 6.783 -1.935", "Sc -0.157 0.139 -2.024", "N 2.690 -0.146 -2.040", "Ga -0.396 3.370 -1.938", "N 2.856 3.549 -1.933", "Ga 4.708 6.873 -1.898", "N 7.914 6.792 -2.124", "Ga 4.691 -0.120 -1.937", "N 7.902 0.167 -1.908", "Sc 4.929 3.474 -1.915", "N 7.736 3.294 -1.895", "Ga 2.147 8.455 -1.042", "N 0.117 8.513 -1.065", "Sc 2.514 1.723 -0.996", "N 0.405 1.864 -1.108", "Ga 2.203 5.070 -0.999", "N 0.118 4.978 -0.964", "Sc 7.442 8.509 -1.057", "N 5.275 8.486 -0.945", "Ga 7.214 1.682 -0.994", "N 5.122 1.557 -0.952", "Sc 7.463 5.124 -0.984", "N 5.331 5.290 -0.977", "Sc 0.139 8.445 0.993", "N 2.279 8.471 0.894", "Sc 0.198 1.763 0.951", "N 2.289 1.733 1.065", "Ga 0.279 5.041 1.005", "N 2.277 5.009 0.965", "Ga 5.438 8.500 1.008", "N 7.502 8.464 1.005", "Ga 5.356 1.668 1.007", "N 7.380 1.791 0.957", "Ga 5.394 5.097 0.960", "N 7.333 4.973 1.056", "Sc 2.745 10.157 2.027", "N -0.164 10.200 2.089", "Ga 2.855 3.376 1.873", "N -0.304 3.480 1.926", "Sc 2.870 6.782 1.905", "N -0.276 6.644 1.912", "Sc 7.846 10.221 2.011", "N 4.907 10.161 1.992", "Ga 7.895 3.409 1.957", "N 4.797 3.393 1.747", "Sc 7.753 6.684 2.041", "N 5.032 6.810 1.987"]}, "run_times": ["r²SCAN+rVV10 relaxation of the unit cell, with starts or steps proposed by the learned potential PET-MAD, and its Berry phases (4 atoms): 25 s on 8 vCPUs (AMD EPYC).", "r²SCAN+rVV10 relaxations and elastic bands of a clean wall in the DFT code, with starts or steps proposed by the learned potential PET-MAD (36 atoms): 317 s on 8 vCPUs (AMD EPYC).", "r²SCAN+rVV10 single points, with a search for lower electronic states (36 atoms): 57 s on 8 vCPUs (AMD EPYC).", "r²SCAN+rVV10 relaxations of the alloy's two single domains, in the DFT code, with starts or steps proposed by the learned potential PET-MAD (216 atoms): 774 s on 16 vCPUs (Intel Xeon).", "r²SCAN+rVV10 relaxations of the alloy with the wall at one place, in the DFT code, with starts or steps proposed by the learned potential PET-MAD, 5 runs (216 atoms): 221 to 690 s each on 16 vCPUs (Intel Xeon).", "r²SCAN+rVV10 elastic bands of one step of the wall, in the DFT code, with starts or steps proposed by the learned potential PET-MAD, 3 runs (216 atoms): 1,565 to 3,000 s each on 16 vCPUs (AMD EPYC, Intel Xeon).", "r²SCAN+rVV10 single points, with a search for lower electronic states (216 atoms): 2,459 s on 16 vCPUs (AMD EPYC).", "r²SCAN relaxation of the unit cell, with starts or steps proposed by the learned potential PET-MAD, and its Berry phases (4 atoms): 25 s on 8 vCPUs (AMD EPYC).", "r²SCAN single points, with a search for lower electronic states (216 atoms): 4,114 s on 16 vCPUs (Intel Xeon).", "PBEsol relaxation of the unit cell, with starts or steps proposed by the learned potential PET-MAD, and its Berry phases (4 atoms): 22 s on 8 vCPUs (AMD EPYC).", "PBEsol single points, with a search for lower electronic states (216 atoms): 469 s on 16 vCPUs (AMD EPYC).", "LDA relaxation of the unit cell, with starts or steps proposed by the learned potential PET-MAD, and its Berry phases (4 atoms): 28 s on 8 vCPUs (AMD EPYC).", "LDA single points, with a search for lower electronic states (216 atoms): 568 s on 16 vCPUs (Intel Xeon).", "HSE06 relaxation of the unit cell, with starts or steps proposed by the learned potential PET-MAD (4 atoms): 28 s on 8 vCPUs (AMD EPYC).", "HSE06 single points, with a search for lower electronic states (216 atoms): 7,826 s on 32 vCPUs (Intel Xeon)."]}